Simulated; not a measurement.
{"formula": "Zr2RuAu", "space_group": "P4/mmm", "property": "relaxed structure and formation energy", "method": {"name": "r²SCAN", "program": "our DFT code", "known_error": "On alloys and other crystals with few anions or none in our tests, it missed measured formation enthalpies by 0.05 eV per atom and volumes by 1.5% on average. Its competing phases and elements may have used any of our builds. Put on one zero, their energies agreed within 0.13 meV per atom in nine of ten, but about one magnetic run in fifty ended in another state."}, "notes": ["A learned potential took the relaxation's first steps, and DFT finished it. No distortion of lower symmetry was looked for, except any that an order of spins or orbitals brings, so the crystal may be unstable against one.", "The values with spin–orbit coupling rest on a further run, with no atom moved. All the others leave it out. In our tests on six compounds, our DFT code and VASP differed by 0.01 eV per atom on average in the coupling's effect on the formation energy.", "The hull is built from a list of measured and predicted phases of these elements, in the same method. Most of those were relaxed by a learned potential and then loosely by DFT, which in a few left the potential's cell as it was.", "In our tests the cohesive energies of 22 transition metals missed by 0.4 eV per atom on average, and a compound carries its elements' errors in proportion.", "The states at the Fermi level are averaged over about 0.1 eV.", "The formation energy is relative to ω-Zr (lower in r²SCAN than its usual form), hcp Ru and fcc Au.", "Our list of phases has no other structure of this formula, so none was compared."], "structure": {"cell": {"a": 3.226, "c": 7.171}, "sites": [["Zr", "2g", 0, 0, 0.2304], ["Ru", "1c", 0.5, 0.5, 0], ["Au", "1d", 0.5, 0.5, 0.5]], "relaxed_in": "r²SCAN", "before_relaxation": {"source": "a calculated one from the Alexandria database", "space_group": "P4/mmm", "cell": {"a": 3.244, "c": 7.215}, "sites": [["Zr", "2g", 0, 0, 0.2299], ["Ru", "1c", 0.5, 0.5, 0], ["Au", "1d", 0.5, 0.5, 0.5]]}}, "values": {"formation_energy_eV_per_atom": -0.581, "energy_above_hull_meV_per_atom": 79, "cohesive_energy_eV_per_atom": 5.86, "band_gap_eV": 0.0, "states_at_fermi_level_per_eV_per_atom": 0.77, "unenhanced_sommerfeld_coefficient_mJ_per_K2_per_mol_of_atoms": 1.81, "density_g_per_cm3": 10.69, "volume_Å3_per_atom": 18.65, "magnetic_order": "none", "formation_energy_with_spin_orbit_eV_per_atom": -0.598, "band_gap_with_spin_orbit_eV": 0.0, "states_at_fermi_level_with_spin_orbit_per_eV_per_atom": 0.73, "dimensions_of_bonding": 3, "is_polar": false, "nearest_neighbours_Å": {"Zr–Ru": 2.82, "Zr–Au": 2.99}, "neighbours": {"Zr": "4 Ru at 2.82 Å, 4 Au at 2.99 Å and 5 Zr (4 at 3.23 and 1 at 3.30 Å)", "Ru": "8 Zr at 2.82 Å and 4 Ru at 3.23 Å", "Au": "8 Zr at 2.99 Å and 4 Au at 3.23 Å"}, "shortest_distances_of_other_pairs_Å": {"Ru–Au": 3.59}, "lowest_mixture_of_other_formulas": [{"formula": "ZrAu", "space_group": "P4/nmm", "share_of_atoms": 0.5, "formation_energy_eV_per_atom": -0.599, "structure_is_by_analogy": true}, {"formula": "ZrRu", "space_group": "Pm-3m", "share_of_atoms": 0.5, "formation_energy_eV_per_atom": -0.72, "structure_is_from": "the Materials Project"}], "energy_above_that_mixture_meV_per_atom": 79}, "notes_on_the_results": {"notes": ["No lower state came from starting with parallel or opposed spins."]}, "run_times": {"relaxation_and_ground_state": ["The learned potential PET-MAD, first guess at the structure, which DFT may not use (4 atoms): 14 s on 4 vCPUs (AMD EPYC).", "Our DFT code, r²SCAN single point, 17 runs: from 6 s (4 atoms, 486 k-points, light settings) to 18 s (8 atoms, 256 k-points, spin-polarised, light settings) on 4 vCPUs (AMD EPYC), summing to 3.2 min.", "Our DFT code, r²SCAN relaxation (4 atoms, 486 k-points, 6 steps): 12 s on 4 vCPUs (AMD EPYC).", "Our DFT code, r²SCAN relaxation (4 atoms, 2,700 k-points, 7 steps): 16 s on 16 vCPUs (AMD EPYC).", "Our DFT code, r²SCAN single point with band energies (4 atoms, 576 k-points, bands at 270 k-points): 12 s on 4 vCPUs (AMD EPYC).", "Our DFT code, r²SCAN single point with density of states (4 atoms, 2,000 k-points): 17 s on 4 vCPUs (AMD EPYC).", "Our DFT code, r²SCAN+SOC single point with density of states (4 atoms, 2,000 k-points): 17 s on 16 vCPUs (AMD EPYC).", "Together these used 25 vCPU-minutes."]}}